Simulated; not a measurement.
{"formula": "AgCu2TaS4", "space_group": "P-42m", "property": "Raman spectrum", "method": {"name": "harmonic modes at Γ, from force constants, Born charges and Raman tensors by perturbation theory in r²SCAN, with Placzek's formula for a powder's areas at 532 nm and 300 K, off resonance", "program": "The DFT code, with our own scripts for the modes, their symmetries and their areas", "known_error": "In our tests on 40 insulators, half of 110 measured Raman lines were met within 1.4%, and nine in ten within 7%; the line of largest area was the one that is measured strongest in 8 of 10 crystals (whose spectra we took from memory), and no efficiency was set against a measured one."}, "notes": ["Strongest means of largest area. Widths aren't calculated, and a narrow line may stand taller.", "Only a few kinds of bond are examined in naming a mode's motion, so it may also stretch others.", "Polar modes are given at their transverse frequencies, with only the Raman area that is scattered within about 15 cm⁻¹ of those. Their longitudinal and oblique waves scatter at other frequencies, and are left out of the lines, the total and the shares.", "Copper's filled 3d levels lie too high in r²SCAN, which often makes the gap far too narrow, so the electrons' response may be several times too large.", "Stability away from Γ wasn't calculated.", "The values leave out spin–orbit coupling.", "The remaining notes are on the crystal's structure and ground state.", "r²SCAN puts Cu's and Ag's filled d levels too high, so such a compound's gap is typically 0.6 to 1.1 eV too narrow, and can close."], "caution": "Some of these results are doubtful; see the notes after them.", "values": {"lines_allowed_by_symmetry": 13, "strongest_line_cm-1": 414, "strongest_line_percent_of_area": 38, "strongest_line_efficiency_1e-9_per_cm_per_sr": 970, "total_efficiency_1e-9_per_cm_per_sr": 2500, "lines": [{"frequency_cm-1": 55, "symmetry": "E", "area_percent_of_strongest": 18, "kinetic_energy_and_motion": "Ag 70%, Cu 18%"}, {"frequency_cm-1": 112, "symmetry": "E", "area_percent_of_strongest": 23, "kinetic_energy_and_motion": "Cu 63%, Ta 23%"}, {"frequency_cm-1": 121, "symmetry": "B2", "area_percent_of_strongest": 15, "kinetic_energy_and_motion": "Cu 65%, Ta 17%, Ag 16%"}, {"frequency_cm-1": 126, "symmetry": "B2", "area_percent_of_strongest": 7, "kinetic_energy_and_motion": "Ag 58%, Ta 32%"}, {"frequency_cm-1": 177, "symmetry": "E", "area_percent_of_strongest": 1, "kinetic_energy_and_motion": "Cu 70%, Ta 17%"}, {"frequency_cm-1": 219, "symmetry": "E", "area_percent_of_strongest": "<1", "kinetic_energy_and_motion": "S 90%; stretches Cu–S"}, {"frequency_cm-1": 245, "symmetry": "B2", "area_percent_of_strongest": "<1", "kinetic_energy_and_motion": "S 84%"}, {"frequency_cm-1": 250, "symmetry": "E", "area_percent_of_strongest": 3, "kinetic_energy_and_motion": "S 80%, Cu 17%; stretches Cu–S"}, {"frequency_cm-1": 267, "symmetry": "A1", "area_percent_of_strongest": 45, "kinetic_energy_and_motion": "S 100%"}, {"frequency_cm-1": 275, "symmetry": "B1", "area_percent_of_strongest": 46, "kinetic_energy_and_motion": "S 100%; stretches Cu–S"}, {"frequency_cm-1": 400, "symmetry": "E", "area_percent_of_strongest": "<1", "kinetic_energy_and_motion": "S 80%, Ta 18%; stretches Ta–S"}, {"frequency_cm-1": 401, "symmetry": "B2", "area_percent_of_strongest": "<1", "kinetic_energy_and_motion": "S 82%, Ta 16%; stretches Ta–S"}, {"frequency_cm-1": 414, "symmetry": "A1", "area_percent_of_strongest": 100, "kinetic_energy_and_motion": "S 100%; stretches Ta–S"}], "optical_modes_by_where_symmetry_allows_them": {"Raman": "2A1 + B1", "Raman and infrared": "4B2 + 6E", "neither Raman nor infrared": "2A2"}, "mean_electronic_permittivity": 5.31}, "structure": {"cell": {"a": 5.536, "c": 5.982}, "sites": [["Ag", "1a", 0, 0, 0], ["Cu", "2f", 0.5, 0, 0.5], ["Ta", "1c", 0, 0, 0.5], ["S", "4n", 0.2467, 0.2467, 0.287]], "relaxed_in": "r²SCAN", "starting_structure": "a calculated one, made by putting other elements into a structure from the Materials Project or the Crystallography Open Database and relaxing it with the learned potential PET-OMat"}, "ground_state": {"method": "r²SCAN", "program": "dft", "energy_above_hull_meV_per_atom": 0, "magnetic_order": "none"}, "notes_on_the_results": {"notes": ["In the vibration at 414 cm⁻¹, with the largest move of an atom taken as 0.1 Å, the first-order changes of length include +0.10 Å for Ta–S (2.31 Å long), +0.03 Å for Cu–S (2.34 Å long) and +0.02 Å for Ag–S (2.58 Å long).", "With a least direct gap of only 2.51 eV in r²SCAN, the Raman strengths are rough, and in our test a gap of 1.2 eV gave ZnO the wrong strongest line. They grow fast as a gap narrows, so any error in the gap shows in them, and a laser of 2.33 eV that is near the real gap, or above it, gives other strengths, by resonance."]}, "run_times": {"this_property": ["r²SCAN DFPT Γ-point phonons, permittivity and Born charges with their ground state (8 atoms, 5×5×5 k-mesh, further k-points of its own for the field's response): 25 s on 16 vCPUs (AMD EPYC).", "r²SCAN DFPT Raman tensors and χ⁽²⁾ with their ground state (8 atoms, 4×4×4 k-mesh, 5×5×5 k-mesh for the density and further k-points of its own for the field's response): 53 s on 16 vCPUs (AMD EPYC).", "Together these used 21 vCPU-minutes."]}}